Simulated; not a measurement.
{"property": "capture of carriers at a defect's level", "host": "crystalline InGaZnO₄, with Ga and Zn ordered in rows", "formula": "InGaZnO4", "space_group": "P2/m", "defect": "N on a site of O next to a vacancy of In", "symbol": "N_O–v_In", "level": "(+2/+1)", "series": ["Capture at the levels of N_O–v_In in crystalline InGaZnO₄, with Ga and Zn ordered in rows", "Capture at the (+2/+1) level of N_O in crystalline InGaZnO₄, with Ga and Zn ordered in rows, alone and with a neighbouring defect", "Capture at the (+2/+1) level of v_In in crystalline InGaZnO₄, with Ga and Zn ordered in rows, alone and with a neighbouring defect"], "method": "Every value is calculated by DFT, and not measured, in our plane-wave PAW DFT code. Each is under its method's name: the screened hybrid HSE06; DD-r²SCAN, which is r²SCAN with a share of 1/ε∞ = 0.247 of unscreened exact exchange; the middle-range hybrid HISS; or plain r²SCAN, whose gap is too narrow. The cell has 168 sites, on r²SCAN's lattice, with one mean-value k-point and smooth cutoffs centred on 510 eV (HSE06 and HISS) and 540 eV (DD-r²SCAN and r²SCAN). Each charge's start came from a search of many sites, shapes and spins in r²SCAN and HSE06, on an earlier build. HSE06 relaxed those starts. To find two states that a downhill path joins, one charge's structure is then given the other charge and relaxed. Each method relaxed both states at those spins, and followed each along the line through the minima, with closed shells kept unpolarised. Lower electronic states were searched for at both minima's structures, and not at the other points. The points take a looser SCF tolerance than the default, which moved a test's energy by under 0.2 meV. Where the carrier leaves its orbital on the defect, the difference of the two curves is extended as a straight line. Levels have Kumagai and Oba's correction (Phys. Rev. B 89, 195205), and count from that method's own band edges. The ions beyond the cell are added, as a second vibration that a point charge displaces, to the relaxation energies, Huang–Rhys factors, light, barriers and cross-sections. Cross-sections follow Alkauskas, Yan and Van de Walle (Phys. Rev. B 90, 075202), on each method's anharmonic curves. All take HSE06's electron–phonon coupling with the bands within 26 meV of the edge, uncorrected for the cell's charge, and a point charge's Sommerfeld factor at HSE06's harmonic mean mass. That analysis is by our own code. There is no spin–orbit coupling, dispersion term, vibrational entropy or narrowing of the gap by vibrations.", "lab_check": {"result": "This kind missed most of the marks that were set before it was compared with measurements. Only its levels passed. The figures are HSE06's, mostly for Si, Ge and GaN, and no gate oxide or silicon nitride was checked.", "levels": "Passed in HSE06 and DD-r²SCAN, and missed in the other two. 55 of 57 were found, and missed by 0.13 eV on average (10% of the gap), and by up to 0.67. DD-r²SCAN's missed by 0.13, HISS's by 0.18 and r²SCAN's by 0.28. Differences within a host missed by 0.14 eV, which is 90% of their mean size, though those over 0.2 eV had the right sign in 93% of pairs. The only three in oxides (Ga₂O₃ and ZnO) were all about 0.4 eV too shallow (34 to 71% of their depth). HSE06's gaps of GaN and AlN are 8% too narrow, and the other hybrids' 5 to 16% too wide. Oxides' gaps may be further off.", "relaxation_energies": "Missed. 20 were too large by 0.17 eV on average (53% of the measured mean), as an offset and not a factor, and the other hybrids' were larger still. In GaN about 0.07 eV of that comes from how the measured ones are defined. Changes within a host were good to 28%, and those over 0.1 eV had the right sign in 96% of pairs. Ten phonon energies were 37% too low, largely as they leave out the ions beyond the cell.", "light": "Missed. All 16 energies were too low, by 0.45 eV on average (17%; DD-r²SCAN's missed by 12% and HISS's by 11%) and by up to 1.3 in ZnO, though changes over 0.2 eV within a host all had the right sign. Ten widths in GaN were within 11% on average, but their order was unreliable.", "cross_sections": "Missed badly. 30 of 44 got a value. The 16 that release under three times their relaxation energy were off by a median factor of 10, and by up to 10⁵. The other 14 were off by a median factor of about 6,000, and by up to 10¹⁰ or more, nearly all too low, as were all 7 at attractive centres.", "barriers": "Missed. The cross-sections' own had a value for only 11, which missed by 0.02 eV on average, or as much as their size. Of the 16 classical barriers on the curves, 8 were under 0.1 eV, and the rest were 0.12 to 2.3 eV. So a high barrier or a small cross-section here doesn't show that the real capture is slow."}, "known_error": "A random sample, of 69 levels of 25 defects, was repeated in HSE06 in a cell about twice as large, at one k-point. In gaps over 2 eV the levels moved by 0.3% of the gap on average, the relaxation energies by 1.5% of their mean and the barriers by 5% of theirs. In narrower gaps those were 1.3%, 7% and 27%, the last mostly in a few cases. Cross-sections typically moved under twofold, but at worst by over 10⁵ (in Ge). By the later, fuller set of those repeats, about one in nine distances between the minima, and one in seven Huang–Rhys factors, moved by 10% or more. Searching 26 crossings in all coordinates changed their barriers by about 20% of their mean, and lowered 5 by over 0.1 eV. In a small cell, VASP's HSE06 repeated 172 sums of the two relaxation energies to 0.3% of their mean in the wider gaps, and to 0.5% in the narrower. In one more it ended in another electronic state, and was 55% higher. A barrier that rests on an extended curve is rough. Searching 61 defects again, with three times the random moves, found a lower state at 7 of their 183 stable charges (4%).", "definitions": "Q is the mass-weighted distance along the straight line from the higher charge's minimum (x = 0) to the lower's (x = 1). A charge's relaxation energy is its energy at the other's structure above its own minimum. Its phonon energy is from the cell's curvature along Q about that minimum, and its Huang–Rhys factor counts the phonons in its relaxation. A barrier on the curves is the least classical energy at which the two states meet, with the carrier at its band's edge. Tunnelling or a crossing off the line can make a real activation energy far lower, and a repulsive centre's field adds to it. Marcus's is (released − λ)²/4λ, for the mean relaxation energy λ, where the two are within twofold. A capture is inverted if it releases more than the final charge's relaxation energy. Light's energies are vertical ones, between the level and that band's edge. They're given where they lie in the gap and both charges keep the carrier on the defect, and don't show that it glows. A width is at half height, for a Gaussian. It takes one vibration along the line for all those in the cell, and so is narrower than they would give wherever soft and stiff ones both take part. A cross-section is for direct capture by many phonons alone, into one final structure, and is the coefficient over √(3kT/m), with the density-of-states mass. It leaves out capture through excited or hydrogen-like states, other vibrations, Auger capture and light, so a real one can be far larger. The carrier is taken to be in its band, though many oxides trap holes by themselves. A host's atom between the sites, with an empty site beside it, has sometimes just swung aside by about 1 Å, with its bonds whole. A small v is a vacancy.", "notes_with_values_in_HSE06_unless_they_name_another_method": ["Some of these results are doubtful; see the notes after them."], "band_gap_eV": {"HSE06": 3.02, "DD-r²SCAN": 4.08, "HISS": 4.04, "r²SCAN": 1.79}, "level_above_valence_band_eV": {"HSE06": 2.23, "DD-r²SCAN": 2.62, "HISS": 2.7, "r²SCAN": 1.18}, "distance_between_the_minima_u½Å": {"HSE06": 3.5, "DD-r²SCAN": 3.62, "HISS": 3.75, "r²SCAN": 3.35}, "longest_move_of_an_atom_Å": {"HSE06": 0.19, "DD-r²SCAN": 0.18, "HISS": 0.18, "r²SCAN": 0.21}, "part_of_each_relaxation_energy_from_ions_beyond_the_cell_eV": 0.26, "states": [{"charge": 2, "net_spin_μB": 0, "structure_in_HSE06": "One N lies between the sites, with 2 O at 1.25 Å. A 6-fold site of In is empty, 1.03 Å from the N. A 4-fold site of O is empty, 1.91 Å from the N. The two empty sites are 2.21 Å apart. Of the host's other atoms, these have drawn together: O–In from 3.38 to 2.33 Å and In–O from 3.38 to 2.43 Å. Of the host's other atoms, these have drawn apart: Zn–O from 1.98 to 2.76 Å.", "relaxation_energy_eV": {"HSE06": 1.61, "DD-r²SCAN": 1.73, "HISS": 1.81, "r²SCAN": 1.33}, "phonon_energy_meV": {"HSE06": 32, "DD-r²SCAN": 32, "HISS": 32, "r²SCAN": 31}, "Huang_Rhys_factor": {"HSE06": 46.0, "DD-r²SCAN": 49.0, "HISS": 52.0, "r²SCAN": 38.0}}, {"charge": 1, "net_spin_μB": 1, "structure_in_HSE06": "One N lies between the sites, with 2 O at 1.36 to 1.37 Å. A 6-fold site of In is empty, 1.04 Å from the N. A 4-fold site of O is empty, 1.88 Å from the N. The two empty sites are 2.21 Å apart. Of the host's other atoms, these have drawn together: In–O from 3.38 to 2.46 Å. Of the host's other atoms, these have drawn apart: Zn–O from 1.98 to 2.61 Å.", "relaxation_is_a_rough_one_from_an_extended_curve_in": "HSE06 and r²SCAN", "relaxation_energy_eV": {"HSE06": 1.56, "DD-r²SCAN": 1.66, "HISS": 1.73, "r²SCAN": 1.39}, "phonon_energy_meV": {"HSE06": 30, "DD-r²SCAN": 30, "HISS": 30, "r²SCAN": 29}, "Huang_Rhys_factor": {"HSE06": 47.0, "DD-r²SCAN": 50.0, "HISS": 53.0, "r²SCAN": 42.0}}], "electron_capture": {"reaction": "N_O–v_In(+2) + e⁻ → N_O–v_In(+1)", "centre": "attractive", "energy_released_eV": {"HSE06": 0.79, "DD-r²SCAN": 1.46, "HISS": 1.34, "r²SCAN": 0.61}, "barrier_rests_on_an_extended_curve_in": "r²SCAN", "barrier_on_the_curves_eV": {"DD-r²SCAN": 0.01, "HISS": 0.02}, "Marcus's_barrier_eV": {"HSE06": 0.1, "DD-r²SCAN": 0.01, "HISS": 0.03, "r²SCAN": 0.1}, "absorbed_light_that_frees_the_carrier_eV": {"HSE06": 2.41, "DD-r²SCAN": 3.19, "HISS": 3.15}, "doubts_on_the_cross_section": "An attractive centre often captures much faster through its hydrogen-like states.", "direct_multiphonon_cross_section_at_300_K_cm²": {"HSE06": 1.2e-16, "DD-r²SCAN": 4.8e-15, "HISS": 2.5e-15, "r²SCAN": 6.4e-17}, "its_range_among_the_hybrids_in_decades": 1.6, "in_HSE06": {"coupling_eV_per_u½Å": 0.0058, "coupling_taken_at": "N_O–v_In(+1)", "Sommerfeld_factor_at_300_K": 14.0, "coefficient_at_300_K_cm³_per_s": 2.7e-09, "cross_section_cm²": {"150 K": 4.4e-17, "450 K": 1.8e-16}, "its_activation_energy_near_300_K_eV": 0.03}}, "hole_capture": {"reaction": "N_O–v_In(+1) + h⁺ → N_O–v_In(+2)", "centre": "repulsive", "energy_released_eV": {"HSE06": 2.23, "DD-r²SCAN": 2.62, "HISS": 2.7, "r²SCAN": 1.18}, "barrier_on_the_curves_eV": {"HSE06": 0.07, "r²SCAN": 0.01}, "Marcus's_barrier_eV": {"HSE06": 0.06, "DD-r²SCAN": 0.13, "HISS": 0.12, "r²SCAN": 0.01}, "emitted_light_eV": {"HSE06": 0.61, "DD-r²SCAN": 0.89, "HISS": 0.89}, "its_width_at_0_K_eV": {"DD-r²SCAN": 0.57, "HISS": 0.59}, "direct_multiphonon_cross_section_at_300_K_cm²": {"HSE06": 2.5e-20, "DD-r²SCAN": 6.2e-21, "HISS": 8e-21}, "its_range_among_the_hybrids_in_decades": 0.6, "in_HSE06": {"coupling_eV_per_u½Å": 0.016, "coupling_taken_at": "N_O–v_In(+1)", "Sommerfeld_factor_at_300_K": 0.00055, "coefficient_at_300_K_cm³_per_s": 2e-13, "cross_section_cm²": {"150 K": 1.1e-21, "450 K": 1.1e-19}, "its_activation_energy_near_300_K_eV": 0.11}}, "agreement_between_methods": {"the_level_lies": {"in the gap's upper half": "HSE06, DD-r²SCAN, HISS and r²SCAN"}, "the_lower_barrier_on_the_curves_is": {"neither, within 0.05 eV or both too high": "HSE06", "the electron's": "DD-r²SCAN and HISS", "the hole's": "r²SCAN"}, "the_electron's_capture_is": {"not inverted": "HSE06, DD-r²SCAN, HISS and r²SCAN"}, "the_hole's_capture_is": {"inverted": "HSE06, DD-r²SCAN and HISS", "not inverted": "r²SCAN"}, "range_of_λ_among_the_hybrids_as_percent_of_its_mean": 11}, "atoms_in_HSE06": {"orbital_that_takes_the_carrier": "By Löwdin's projections at x = 0.5 and one k-point, which can make like atoms differ, it has 53% on N1 (mostly p), 18% on O2 (mostly p) and 16% on O1 (mostly p), and 0% on the half of the atoms that is furthest from the defect.", "bonds_and_near_distances_that_change_most_Å_from_+2_to_+1": ["O4–O2 3.898 → 4.160", "In1–O2 2.454 → 2.259", "O1–Ga2 2.304 → 2.114", "O5–O2 3.161 → 3.348", "In3–O2 2.385 → 2.212", "O10–In3 2.331 → 2.502", "O1–In4 2.613 → 2.445", "O1–O4 3.362 → 3.524", "O1–In3 2.574 → 2.422"], "columns": "atom | place at x = 0, in Å from the defect's middle | move to x = 1, in Å | moments at x = 0 and 1, in μB | Bader charges likewise", "nearest_atoms": ["N1 | 0.54 -0.46 -0.01 | 0.01 0.04 0.00 | 0.00 0.63 | 0.62 0.28", "O1 | 1.25 -1.37 -0.46 | 0.10 -0.05 -0.02 | 0.00 0.12 | -0.72 -0.88", "O2 | 1.00 0.02 1.05 | 0.17 0.08 0.04 | 0.00 0.15 | -0.69 -0.84", "O3 | 1.19 2.00 -2.00 | 0.01 0.01 -0.04 | 0.00 0.00 | -1.33 -1.33", "Ga1 | -0.25 1.18 -2.77 | 0.00 -0.01 0.01 | 0.00 0.00 | 1.95 1.95", "In1 | 1.54 2.32 0.39 | 0.00 -0.10 0.01 | 0.00 0.01 | 1.96 1.97", "O4 | -2.08 -1.80 -0.50 | -0.07 -0.03 -0.02 | 0.00 0.00 | -1.28 -1.28", "In2 | -2.04 2.13 0.75 | 0.01 -0.01 0.01 | 0.00 0.00 | 1.94 1.94", "O5 | -2.07 0.33 1.76 | -0.04 -0.01 0.02 | 0.00 0.00 | -1.30 -1.30", "O6 | -0.26 -2.87 1.78 | -0.02 -0.02 0.01 | 0.00 0.00 | -1.31 -1.31", "O7 | -0.20 2.93 1.39 | -0.01 -0.01 0.01 | 0.00 0.00 | -1.28 -1.29", "O8 | -1.81 2.12 -2.56 | 0.00 0.00 -0.01 | 0.00 0.00 | -1.34 -1.34", "In3 | 3.27 -0.71 1.00 | -0.05 0.01 -0.11 | 0.00 0.01 | 1.97 1.98", "O9 | 3.11 1.08 -0.20 | 0.10 0.06 -0.11 | 0.00 0.01 | -1.28 -1.29", "Ga2 | 1.32 -1.64 -2.75 | 0.02 0.03 0.17 | 0.00 0.01 | 1.99 1.99", "In4 | 1.33 -3.69 0.74 | -0.01 0.11 -0.08 | 0.00 0.01 | 1.98 1.98", "O10 | 3.08 -0.61 3.32 | 0.00 -0.01 0.07 | 0.00 0.00 | -1.33 -1.34"]}, "curves_in_HSE06": {"columns": "x | Q in u½Å | the cell's energy in eV above its own minimum, of N_O–v_In(+2) | of N_O–v_In(+1). Brackets mark a point that the curve leaves out, as one charge's electrons are changing their state there or before it, and a dash one that wasn't obtained.", "points": ["-1.24 | -4.33 | 2.614 | (3.699)", "-0.92 | -3.23 | 1.413 | (2.503)", "-0.62 | -2.16 | 0.612 | (1.708)", "-0.31 | -1.09 | 0.150 | (1.249)", "0.00 | 0.00 | 0.000 | (1.080)", "0.25 | 0.88 | 0.092 | 0.731", "0.50 | 1.75 | 0.358 | 0.328", "0.75 | 2.63 | 0.784 | 0.082", "1.00 | 3.50 | 1.353 | 0.000", "1.33 | 4.64 | 2.274 | 0.142", "1.67 | 5.84 | 3.403 | 0.604", "2.01 | 7.05 | (4.627) | 1.406", "2.37 | 8.29 | (5.961) | 2.608"]}, "host_crystal": {"primitive_cell_Å": ["6.6346 0.0248 0.0275", "-1.6479 2.8543 0.0000", "1.6985 0.9806 8.6074"], "supercell_matrix": [[-2, -3, 1], [0, 3, -1], [-1, -3, -1]], "nearest_image_Å": 13.2, "means_over_directions_in_r²SCAN": {"optical_permittivity": 4.05, "static_permittivity": 11.9, "mean_longitudinal_optical_phonon_meV": 70}, "masses_of_one_band_and_valley_in_HSE06": {"electron": {"density_of_states": 0.25, "harmonic_mean": 0.25}, "hole": {"density_of_states": 2.1, "harmonic_mean": 1.7}}}, "notes_on_the_results": {"notes_with_values_in_HSE06_unless_they_name_another_method": ["In N_O–v_In(+2), N has left its site.", "In N_O–v_In(+1), N has left its site."]}, "run_times": ["HSE06 relaxation and search for lower electronic states in our DFT code, 3 runs (167 atoms): 28 to 36 s each on one H100.", "HSE06 in our DFT code: both charges' relaxations, the points of both curves, and the searches for lower electronic states (167 atoms): 214 s on one H100.", "HSE06 relaxation of the perfect supercell, and band edges in the primitive cell, in our DFT code (168 atoms): 20 s on one H200.", "HSE06 electron–phonon couplings with the band edges in our DFT code (167 atoms): 106 s on one H100.", "DD-r²SCAN in our DFT code: both charges' relaxations, the points of both curves, and the searches for lower electronic states (167 atoms): 266 s on one H100.", "DD-r²SCAN relaxation of the perfect supercell, and band edges in the primitive cell, in our DFT code (168 atoms): 27 s on one H200.", "HISS in our DFT code: both charges' relaxations, the points of both curves, and the searches for lower electronic states (167 atoms): 268 s on one H100.", "HISS relaxation of the perfect supercell, and band edges in the primitive cell, in our DFT code (168 atoms): 41 s on one H200.", "r²SCAN in our DFT code: both charges' relaxations, the points of both curves, and the searches for lower electronic states (167 atoms): 1,107 s on 32 vCPUs (Intel Xeon 6975P-C).", "r²SCAN relaxation of the perfect supercell, and band edges in the primitive cell, in our DFT code (168 atoms): 18 s on 32 vCPUs (AMD EPYC)."]}